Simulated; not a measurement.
{"formula": "RhPd3B2", "space_group": "Pm", "property": "electric field gradients and quadrupole couplings", "method": {"name": "r²SCAN", "program": "our DFT code", "known_error": "In our tests on 74 crystals, 83 quadrupole couplings of various elements lay typically 10% from the measured ones, and within 25% four times in five, though small ones can be far off."}, "notes": ["The gradients are for atoms at rest. Vzz is the tensor's principal value of largest size. A coupling is the size of eQVzz/h, for the isotope's tabulated quadrupole moment Q (Stone, IAEA, INDC(NDS)-0833, 2021). A site's number counts its element's sites in the structure's order."], "caution": "Some of these results are doubtful; see the notes after them.", "structure": {"cell": {"a": 4.863, "b": 3.17, "c": 4.863, "beta": 91.54}, "sites": [["Rh", "1a", 0, 0, 0], ["Pd", "1a", 0.5015, 0, 0.2841], ["Pd", "1b", 0.502, 0.5, 0.7846], ["Pd", "1b", 0.9973, 0.5, 0.4968], ["B", "1a", 0.7556, 0, 0.649], ["B", "1b", 0.2334, 0.5, 0.127]], "relaxed_in": "r²SCAN", "starting_structure": "a calculated one from the Open Quantum Materials Database"}, "values": {"sites": {"Rh": {"Vzz_1e21_V_per_m2": 1.44, "asymmetry": 0.42}, "Pd1": {"Vzz_1e21_V_per_m2": 4.22, "asymmetry": 0.45, "isotope": "105Pd", "quadrupole_coupling_size_MHz": 67.4, "highest_NQR_line_MHz": 19.5}, "Pd2": {"Vzz_1e21_V_per_m2": 5.15, "asymmetry": 0.69, "isotope": "105Pd", "quadrupole_coupling_size_MHz": 82.2, "highest_NQR_line_MHz": 22.9}, "Pd3": {"Vzz_1e21_V_per_m2": -5.04, "asymmetry": 0.72, "isotope": "105Pd", "quadrupole_coupling_size_MHz": 80.5, "highest_NQR_line_MHz": 22.3}, "B1": {"Vzz_1e21_V_per_m2": 0.51, "asymmetry": 0.6, "Vzz_axis": "at 84° to its shortest bond (to Rh)", "isotope": "11B", "quadrupole_coupling_size_MHz": 0.496, "highest_NQR_line_MHz": 0.262}, "B2": {"Vzz_1e21_V_per_m2": -0.66, "asymmetry": 0.67, "Vzz_axis": "along b", "isotope": "11B", "quadrupole_coupling_size_MHz": 0.646, "highest_NQR_line_MHz": 0.346}}}, "ground_state": {"method": "r²SCAN", "program": "our DFT code", "energy_above_hull_meV_per_atom": 13, "magnetic_order": "none"}, "notes_on_the_results": {"notes": ["By Löwdin's projections, B1's p orbital along the axis of Vzz holds 0.79 electrons, and the two across it 0.84 each on average; B2's p orbital along the axis of Vzz holds 0.86 electrons, and the two across it 0.81 each on average. These counts move charge from anions to cations, so they compare only between sites with like neighbours, and to about 0.03 electron. In our tests an imbalance of under 0.2 electron followed the gradient poorly.", "The gradient at Pd1, Pd2 and Pd3 is what is left of large parts that cancel. In our repeats of gradients over 0.3 × 10²¹ V/m² that passed our other checks, our DFT code's and VASP's sizes differed by over a quarter at 3 of 36 sites of Pd and 12 of 55 of Pt.", "At Rh, Pd1, Pd2 and Pd3, a coarser mesh of k-points may change the gradient by up to a quarter, or by 0.04 × 10²¹ V/m² where it is small."]}, "run_times": {"this_property": ["Our DFT code, r²SCAN single point with electric field gradients, 2 runs (6 atoms): 21 s (2,420 k-points) and 36 s (5,184 k-points) on 16 vCPUs (AMD EPYC).", "Our DFT code, r²SCAN single point (6 atoms, 1,100 k-points): 53 s on 4 vCPUs (AMD EPYC).", "Together these used 19 vCPU-minutes."]}}